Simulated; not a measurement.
{"formula": "Ce2In", "space_group": "P6_3/mmc", "property": "a calculation that gave no result", "of": {"calculation": "harmonic phonons", "settings": {"functional": "r2SCAN", "listed": true, "wide": true}}, "method": {"name": "harmonic phonons, for the crystal as relaxed in r²SCAN", "program": "dft"}, "notes": ["The remaining notes are on the crystal's structure and ground state.", "r²SCAN leaves the 4f electron of trivalent Ce at the Fermi level, which can make an insulator a metal. A partly filled 4f shell has several states in r²SCAN, and a calculation can end in one that is up to 0.1 eV per atom above the lowest.", "r²SCAN can give a metal moments that are too large, or that the real one lacks, and can choose the wrong order."], "caution": "The crystal's structure or ground state is in some doubt; see the notes after the results.", "structure": {"cell": {"a": 5.582, "c": 6.751}, "sites": [["Ce", "2a", 0, 0, 0], ["Ce", "2c", "1/3", "2/3", 0.25], ["In", "2d", "1/3", "2/3", 0.75]], "relaxed_in": "r²SCAN", "starting_structure": "a calculated one from the Materials Project"}, "ground_state": {"method": "r²SCAN", "program": "dft", "energy_above_hull_meV_per_atom": 0, "magnetic_order": "ferromagnetic", "kind_of_order_is_decided_in_this_method": false}, "notes_on_the_results": {"notes": ["It was stopped before it finished.", "The remaining notes are on the crystal's structure and ground state.", "The magnetic order is undecided, since an order that lay near or below parallel spins in rougher runs has no final run on this structure.", "A distortion to a lower symmetry strains the crystal by up to 0.4% and shifts atoms by up to 0.03 Å, which is averaged out in the structure that is given."]}, "run_times": {"this_calculation": ["r²SCAN single point, with its SCF unconverged, 23 runs (24 atoms, 96 k-points, spin-polarised): 21 to 72 min each on 16 vCPUs, summing to 17 h.", "r²SCAN single point, with its SCF unconverged, 45 runs (48 atoms, 48 k-points, spin-polarised): 33 min to 2.5 h each on 32 vCPUs, summing to 64 h.", "r²SCAN single point, 2 runs (24 atoms, 96 k-points, spin-polarised): 6.0 to 78 min each on 16 vCPUs.", "Together these used 2352 vCPU-hours."]}}